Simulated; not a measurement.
{"formula": "ScInSeS", "space_group": "R3m", "property": "infrared spectrum", "method": {"name": "r²SCAN, from the harmonic vibrations at Γ and the Born charges", "program": "dft", "known_error": "In our tests of r²SCAN on 200 measured infrared and Raman lines of 41 crystals, half of the frequencies were within 1.6% and nine in ten within 7%, soft ones worst, but no intensity was compared with a measurement."}, "notes": ["By symmetry, the optical modes are 3A1 + 3E, seen in both Raman and infrared spectra.", "Only a few kinds of bond are examined in naming a mode's motion, so it may also stretch others.", "The lines are at their harmonic, transverse frequencies. Stability away from Γ wasn't calculated. Intensities are areas, averaged over directions and for a mole of the formula as it's written. A relative one has the largest as 100. Brackets give the direction of the field that is absorbed. Only the main shares of the kinetic energy are given."], "structure": {"cell": {"a": 3.826, "c": 23.151}, "sites": [["Sc", "3a", 0, 0, 0], ["In", "3a", 0, 0, 0.1696], ["Se", "3a", 0, 0, 0.5954], ["S", "3a", 0, 0, 0.3896]], "relaxed_in": "r²SCAN", "starting_structure": "a calculated one from the Alexandria database"}, "values": {"infrared_active_lines": 6, "strongest_line_cm-1": 233, "its_intensity_km_per_mol": 1411, "total_intensity_km_per_mol": 2631, "highest_polar_longitudinal_frequency_cm-1": 340, "lines": [{"frequency_cm-1": 47, "symmetry": "E (⊥ c)", "relative_intensity": 6, "raman_active": true, "kinetic_energy": "In 57%, Se 18%"}, {"frequency_cm-1": 72, "symmetry": "A1 (∥ c)", "relative_intensity": 26, "raman_active": true, "kinetic_energy": "In 55%, Se 25%, S 17%"}, {"frequency_cm-1": 138, "symmetry": "E (⊥ c)", "relative_intensity": 22, "raman_active": true, "kinetic_energy": "Se 53%, Sc 30%, S 17%"}, {"frequency_cm-1": 211, "symmetry": "A1 (∥ c)", "relative_intensity": 0, "raman_active": true, "kinetic_energy": "Se 45%, S 37%, Sc 17%"}, {"frequency_cm-1": 233, "symmetry": "E (⊥ c)", "relative_intensity": 100, "raman_active": true, "kinetic_energy": "S 61%, Sc 39%", "motion": "stretches Sc–S"}, {"frequency_cm-1": 298, "symmetry": "A1 (∥ c)", "relative_intensity": 32, "raman_active": true, "kinetic_energy": "Sc 63%, S 34%", "motion": "stretches Sc–S"}]}, "ground_state": {"method": "r²SCAN", "program": "dft", "energy_above_hull_meV_per_atom": 78, "magnetic_order": "none"}, "notes_on_the_results": {"notes": ["The Born charges, as means over directions and each element's atoms, are 4.02 for Sc, 2.49 for In, −3.20 for Se and −3.30 for S. A line's dipole needn't follow from the mean Born charges, since their principal values run from 3.09 to 4.49 for Sc and from 1.93 to 3.59 for In.", "The remaining notes are on the crystal's structure and ground state.", "At its size, the gap in r²SCAN is typically 20 to 40% too narrow, by our tests, and can be under half the real one."]}, "run_times": {"this_property": ["r²SCAN DFPT Γ-point phonons, permittivity and Born charges with their ground state (4 atoms, 196 k-points, 784-point k-mesh for the density and further k-points of its own for the field's response): 91 s on 4 vCPUs (Intel Xeon)."]}}